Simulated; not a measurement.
{"formula": "GeSi3", "space_group": "P-4m2", "property": "a dopant's or impurity's charge states, levels and formation energy", "of": {"defect": "V on Ge's site"}, "series": ["Guests on Ge's site in GeSi3 (P-4m2)", "V on Ge's site in different crystals"], "results": {"r²SCAN": {"method": {"name": "r²SCAN supercell at one k-point, searched from several starting structures in PBEsol, corrected for its size, and set against HSE06's band edges, with the energies of the states that are stable or nearly so from a larger supercell of 96 atoms at four k-points", "program": "VASP 6.6.1 for the supercells and the alignment of the band edges, and our DFT code for the host's permittivities, gap in HSE06 and competing phases, with our own scripts for the search, the relaxations and the size correction", "known_error": "As it's run here, against 45 measured levels of 3d metals on a site (19 in Si or Ge), this method was 0.21 eV off on average, or 17% of the gap (101% at worst), and mostly too high, where guessing mid-gap is 24% off. Any that it didn't find in the gap (8) count as at its edge. That missed our pass mark, since it often mistook the change from one guest to another. As it's run here, 30 levels of 3d metals were 0.19 eV from measured ones on average, or 22% of their mean depth, and mostly too high. Any that it didn't find in the gap (1) count as at its edge. For impurities of all sorts it missed our pass mark in Ge, since it lacked over a fifth of the levels and it often mistook the change from one guest to another: 29 levels were 24% of the gap off on average, and mostly too high. The tests of the method as it's run here weren't blind: the calculation, and our rules for which values count, were refined after results on those cases had been seen, though nothing was fitted to them. With earlier builds and no larger supercell, a blind test passed our mark on 28 levels of Ti to Cu, nearly all in tetrahedral semiconductors, whose depths were 0.18 eV from measured ones on average (21% of the mean depth), though both in gaps of over 3.5 eV were 0.8 eV too high. Formation energies were checked only for 8 interstitial 3d metals in Si, and were 0.43 eV (16%) from measured ones on average, and mostly too low.", "formation_energies": "They are VASP's, all lowered by 0.01 eV, which is our DFT code's difference from it on single points at a charge of −1, each with its own elements. That is because VASP's PAW files here are lighter."}, "values": {"host_band_gap_in_HSE06_eV": 0.92, "stable_charges": [0, -1], "transition_levels": [{"charges": "0/-1", "above_valence_band_eV": 0.21, "below_conduction_band_eV": 0.71}], "formation_energy_with_fermi_level_at_valence_band_top_eV": {"+1": 4.67, "0": 4.01, "-1": 4.23, "-2": 5.83}, "formation_energy_with_fermi_level_in_mid_gap_eV": 3.76, "growth_for_these_energies": {"favours_the_defect": "most", "chemical_potentials_from_elements_at_0_K_eV": {"V": -1.39, "Ge": 0.0}, "in_equilibrium_with": ["the phases into which the crystal would decompose, in its place", "elemental Ge", "elemental Si", "solid VSi₂ from the Materials Project"]}, "unpaired_electrons": {"0": 1, "-1": 2}, "capture_of_a_carrier": {"check_of_the_relaxation_energy": {"method": "r²SCAN in VASP, on its own structures, corrected for each cell's size", "in_the_first_supercell_at_one_k_point_eV": 0.06, "in_96_atoms_with_four_k_points_eV": 0.04}, "charge_before": 0, "captures": "electron", "zero_phonon_line_eV": 0.71, "relaxation_energy_eV": 0.06, "mean_phonon_energy_meV": null, "huang_rhys_factor": null, "classical_barrier_to_nonradiative_capture_eV": null, "emission_peak_if_radiative_eV": 0.65, "emission_width_at_300_K_eV": 0.13}}, "bader_charges": {"method": "Bader's partition of r²SCAN's density in our DFT code, on VASP's structures and spins, in units of e. They are usually much smaller than formal charges.", "doubt": "For this defect, or for many in silicon, our DFT code warned of the partition, or left some electrons in basins without a nucleus. So all these charges may be far off.", "by_the_cell's_charge": {"0": {"guest": 0.93, "atom_that_it_replaces": -0.38, "nearest_neighbours": [{"element": "Si", "count": 4, "mean_charge": -0.13, "in_the_perfect_crystal": 0.17}]}, "−1": {"guest": 0.94, "atom_that_it_replaces": -0.38, "nearest_neighbours": [{"element": "Si", "count": 4, "mean_charge": -0.07, "in_the_perfect_crystal": 0.17}]}}}, "second_code": {"method": "Our DFT code repeated the stable states in r²SCAN as single points on VASP's structures and spins, with its own PAW files and its own energies of the elements. It then searched each for a lower electronic state, with the spin free and the atoms held. The structures, the band edges, any change in a larger supercell and any hydrogen-like estimate are taken from the first calculation, so those aren't checked.", "levels_above_valence_band": {"(0/−1)": {"VASP_eV": 0.21, "dft_eV": 0.21, "difference_as_percent_of_the_gap": -0.9}}, "formation_energy_from_the_elements_in_mid_gap": {"VASP_eV": 2.38, "dft_eV": 2.37, "difference_as_percent": -0.5}, "search_by_charge": {"0": "It found no state more than 0.05 eV lower.", "−1": "It found no state more than 0.05 eV lower."}}}, "HSE06": {"method": {"name": "HSE06 supercell at one k-point, with the atoms relaxed from where r²SCAN left them after a search in PBEsol, and corrected for its size, with r²SCAN's changes of energy in a larger supercell of 96 atoms at four k-points", "program": "Our DFT code, after the semilocal runs in VASP 6.6.1, with our own scripts for the search, the relaxations and the size correction", "known_error": "As it's run here, against 45 measured levels of 3d metals on a site (19 in Si or Ge), this method was 0.18 eV off on average, or 16% of the gap (101% at worst), where guessing mid-gap is 24% off. Any that it didn't find in the gap (7) count as at its edge. That missed our pass mark, since it often mistook the change from one guest to another. As it's run here, 30 levels of 3d metals were 0.18 eV from measured ones on average, or 21% of their mean depth. Any that it didn't find in the gap (5) count as at its edge. For impurities of all sorts it missed our pass mark in Ge, since it lacked over a fifth of the levels and it often mistook the change from one guest to another: 30 levels were 24% of the gap off on average, and mostly too high. The tests of the method as it's run here weren't blind: the calculation, and our rules for which values count, were refined after results on those cases had been seen, though nothing was fitted to them."}, "values": {"host_band_gap_eV": 0.91, "stable_charges": [0, -1], "transition_levels": [{"charges": "0/-1", "above_valence_band_eV": 0.1, "below_conduction_band_eV": 0.82}]}}, "DD-RSH-CAM": {"method": {"name": "DD-RSH-CAM supercell at one k-point, with the atoms relaxed from where r²SCAN left them after a search in PBEsol, and corrected for its size, with r²SCAN's changes of energy in a larger supercell of 96 atoms at four k-points", "program": "Our DFT code, after the semilocal runs in VASP 6.6.1, with our own scripts for the search, the relaxations and the size correction", "known_error": "As it's run here, against 42 measured levels of 3d metals on a site (19 in Si or Ge), this method was 0.23 eV off on average, or 19% of the gap (89% at worst), where guessing mid-gap is 24% off. Any that it didn't find in the gap (7) count as at its edge. That missed our pass mark, since it often mistook the change from one guest to another. It gave no value for 3 more. As it's run here, 27 levels of 3d metals were 0.44 eV from measured ones on average, or 51% of their mean depth. We count that as a miss. Any that it didn't find in the gap (7) count as at its edge. It gave no value for 3 more, which may be the harder ones. For impurities of all sorts it missed our pass mark in Ge, since it lacked over a fifth of the levels and it often mistook the change from one guest to another: 30 levels were 23% of the gap off on average, and mostly too high. The tests of the method as it's run here weren't blind: the calculation, and our rules for which values count, were refined after results on those cases had been seen, though nothing was fitted to them."}, "values": {"host_band_gap_eV": 0.86, "stable_charges": null, "transition_levels": [{"charges": "+1/-1", "above_valence_band_eV": null, "below_conduction_band_eV": null}]}}}, "agreement": "The functionals r²SCAN and HSE06 agree that this defect can turn negative (an acceptor level), and that it is stable at a charge of 0 and −1. A level counts here however deep it is, and needn't dope the crystal. The defect has no settled list of charges in DD-RSH-CAM. The one level that can be compared is (0/−1): r²SCAN and HSE06 put it 23% and 11% of the way up their gaps, and differ by 12% of the gap. Levels that aren't settled in DD-RSH-CAM are left out of this comparison, and may differ more. These results aren't independent: the hybrids start from r²SCAN's structures and spins, or from each other's, and try no other charge, and r²SCAN takes HSE06's band edges.", "formation_energy_from_the_elements_in_mid_gap": {"about": "The guest comes from its element at 0 K, and any atom that it replaces returns to its own, so no compound limits their chemical potentials. The Fermi level is in the middle of HSE06's gap, and each method has its own lowest charge there. The elements have r²SCAN's structures and magnetic orders in each method, but for weak moments and moves worth under 0.05 eV, and any change that r²SCAN found in a larger supercell is added in each. Unless it's noted otherwise, the r²SCAN and rev-vdW-DF2 values are VASP's, shifted by our DFT code's difference from it on single points in r²SCAN. The HSE06 value comes from the same code and supercells as its levels, with no dispersion forces. The rev-vdW-DF2 value comes from single points in VASP on r²SCAN's structures and spins, at each charge within 0.5 eV of the lowest in r²SCAN. HSE06's and rev-vdW-DF2's formation energies haven't been checked against measurements. HSE06's value rests on elemental V, and a hybrid is poorly suited to a metal with partly filled d bands.", "r²SCAN": {"program": "VASP, shifted towards our DFT code", "charge": -1, "energy_eV": 2.37}, "HSE06": {"program": "our DFT code", "charge": -1, "energy_eV": 1.98, "by_charge_with_fermi_level_at_valence_band_top_eV": {"0": 2.33, "−1": 2.43}}, "rev-vdW-DF2": {"program": "VASP, shifted towards our DFT code", "charge": -1, "energy_eV": 2.65}, "agreement": {"on_the_sign": "they agree", "spread_eV": 0.67, "spread_as_percent_of_the_mean_size": 29}}, "explaining_quantities": {"about": "These are for the first supercell, and the charges that came out stable, except those whose energy is only an estimate. Each functional relaxes from the last one's structure, and stops once it's predicted to gain under 8 meV more (16 in r²SCAN, after its first step), so distances may be a few hundredths of an Å off its own minimum, or still the last one's. One k-point can split bonds that should be equal, by as much as 6% for a soft centre in a narrow gap, and so a splitting of that size doesn't show a real distortion. A guest's move off its site may be false too. Orbitals are Kohn–Sham ones at the supercell's one k-point, which misses the band edges, and count from that functional's own valence-band top with no correction for the cell's charge, so they aren't transition levels. The nearest atoms needn't all be bonded.", "host_band_edges_on_r²SCAN's_structure_with_the_mean_potentials_aligned": {"r²SCAN": {"valence_band_top_eV": 0.0, "conduction_band_bottom_eV": 0.57}, "HSE06": {"valence_band_top_eV": -0.23, "conduction_band_bottom_eV": 0.69}}, "host_static_permittivity_in_r²SCAN_principal_values": [12.4, 12.4, 12.4], "r²SCAN": {"moments_and_shares": "within VASP's atomic spheres", "nearest_atoms_of_the_replaced_atom_Å": {"Si": [2.39, 2.39, 2.4, 2.4]}, "by_charge": {"0": {"nearest_atoms_Å": {"Si": [2.44, 2.44, 2.46, 2.46]}, "guest_off_its_site_Å": 0.09, "largest_move_of_a_host_atom_Å": 0.12, "the_cell's_moment_μB": 1, "moment_on_the_guest_μB": 1.21, "highest_filled_orbital": {"eV": -0.29, "percent_on_the_guest": 18}, "lowest_empty_orbital": {"eV": 0.14, "percent_on_the_guest": 85}}, "-1": {"nearest_atoms_Å": {"Si": [2.43, 2.43, 2.44, 2.44]}, "guest_off_its_site_Å": 0.03, "largest_move_of_a_host_atom_Å": 0.07, "the_cell's_moment_μB": 2, "moment_on_the_guest_μB": 1.84, "highest_filled_orbital": {"eV": -0.12, "percent_on_the_guest": 24}, "lowest_empty_orbital": {"eV": 1.09, "percent_on_the_guest": 50}}}}, "HSE06": {"moments_and_shares": "Hirshfeld's and Voronoi's, in our DFT code", "nearest_atoms_of_the_replaced_atom_Å": {"Si": [2.39, 2.39, 2.4, 2.4]}, "by_charge": {"0": {"nearest_atoms_Å": {"Si": [2.45, 2.45, 2.45, 2.46]}, "guest_off_its_site_Å": 0.08, "largest_move_of_a_host_atom_Å": 0.11, "the_cell's_moment_μB": 1, "moment_on_the_guest_μB": 1.51, "highest_filled_orbital": {"eV": -0.31, "percent_on_the_guest": 9}, "lowest_empty_orbital": {"eV": 0.95, "percent_on_the_guest": 52}}, "-1": {"nearest_atoms_Å": {"Si": [2.44, 2.44, 2.45, 2.45]}, "guest_off_its_site_Å": 0.03, "largest_move_of_a_host_atom_Å": 0.08, "the_cell's_moment_μB": 2, "moment_on_the_guest_μB": 2.06, "highest_filled_orbital": {"eV": -0.14, "percent_on_the_guest": 12}, "lowest_empty_orbital": {"eV": 1.49, "percent_on_the_guest": 17}}}}, "DD-RSH-CAM": {"moments_and_shares": "Hirshfeld's and Voronoi's, in our DFT code", "nearest_atoms_of_the_replaced_atom_Å": {"Si": [2.39, 2.39, 2.4, 2.4]}, "by_charge": {"+1": {"is_settled": false, "nearest_atoms_Å": {"Si": [2.5, 2.53, 2.54, 2.57]}, "guest_off_its_site_Å": 0.15, "largest_move_of_a_host_atom_Å": 0.23, "the_cell's_moment_μB": 4, "moment_on_the_guest_μB": 2.78, "highest_filled_orbital": {"eV": -0.45, "percent_on_the_guest": 6}, "lowest_empty_orbital": {"eV": 0.28, "percent_on_the_guest": 13}}, "-1": {"is_settled": false, "nearest_atoms_Å": {"Si": [2.45, 2.46, 2.47, 2.47]}, "guest_off_its_site_Å": 0.04, "largest_move_of_a_host_atom_Å": 0.1, "the_cell's_moment_μB": 2, "moment_on_the_guest_μB": 2.18, "highest_filled_orbital": {"eV": -0.08, "percent_on_the_guest": 12}, "lowest_empty_orbital": {"eV": 1.42, "percent_on_the_guest": 4}}}}}, "structure": {"host": {"relaxed_in": "r²SCAN", "relaxed_by": "our DFT code", "cell": {"a": 3.886, "c": 5.493}, "sites": [["Ge", "1a", 0, 0, 0], ["Si", "1c", 0.5, 0.5, 0.5], ["Si", "2g", 0, 0.5, 0.2549]], "starting_structure": "an ordered model of a disordered alloy, made by putting other elements into a structure from the Materials Project or the Crystallography Open Database and relaxing it with the learned potential PET-OMat"}, "defect_in_r²SCAN": {"supercell_vectors_Å": [[-3.886, -7.771, -5.493], [3.886, -7.771, 5.493], [-7.771, 3.886, 5.493]], "the_16_nearest_atoms_from_the_guest_by_charge_Å": {"0": [["Si", -0.05, -2.0, 1.4], ["Si", -0.04, 1.99, 1.41], ["Si", -1.93, -0.02, -1.52], ["Si", 1.89, -0.01, -1.58], ["Ge", 3.78, -0.01, -0.07], ["Ge", -0.03, 3.84, -0.09], ["Si", 1.92, 1.96, 2.7], ["Si", 1.91, -1.97, 2.7], ["Ge", -0.03, -3.86, -0.09], ["Ge", -3.87, -0.02, -0.09], ["Si", -2.01, 1.95, 2.7], ["Si", -2.0, -1.97, 2.71], ["Si", 1.91, 1.94, -2.87], ["Si", -1.98, 1.94, -2.84], ["Si", 1.91, -1.97, -2.87], ["Si", -1.98, -1.97, -2.84]], "-1": [["Si", 0.0, 1.96, 1.43], ["Si", 0.0, -1.97, 1.43], ["Si", -1.94, -0.01, -1.48], ["Si", 1.94, -0.01, -1.48], ["Ge", 0.0, 3.85, -0.04], ["Ge", 0.0, -3.86, -0.03], ["Ge", 3.86, 0.0, -0.02], ["Ge", -3.87, -0.01, -0.06], ["Si", -1.95, 1.96, 2.74], ["Si", 1.95, -1.97, 2.74], ["Si", 1.95, 1.97, 2.74], ["Si", -1.95, -1.97, 2.75], ["Si", -1.96, 1.94, -2.8], ["Si", 1.96, 1.93, -2.81], ["Si", -1.96, -1.96, -2.8], ["Si", 1.97, -1.95, -2.81]]}}}, "notes": {"on all the methods": ["Charges from +1 to −3 were calculated, in a supercell of 48 atoms whose images lie 10.3 Å apart. There, at one mean-value k-point, away from Γ, VASP relaxed 41 defect structures with PBEsol, and then, with r²SCAN, the best at each charge that the defect held. A relaxation stops, often at its first step in the second functional, once it is predicted to gain under 4 meV more in the first or 8 meV in the second (16 after its first step), and that gain is counted. One that runs out of steps may have up to 50 meV left. The size correction (after Kumagai and Oba) uses a static permittivity of 12.4. Of the structures in PBEsol, 8 began from random distortions, at charges of 0 and −1. Where PBEsol left other forms near the best there, the lowest few were relaxed in r²SCAN too. Last, two in PBEsol began from the best structure of a nearby charge. That stage, with its finds carried to nearby charges, lowered the first supercell's own state by 0.08 eV at 0.", "Only the nearest neighbours are listed, so longer bonds may be left out.", "Every value leaves out spin–orbit coupling, which in r²SCAN narrows the host's gap by 0.04 eV (7%).", "The host was relaxed with its symmetry kept. On a coarser k-mesh that both codes took, VASP's gap with the supercell's PAW files differs from our DFT code's in HSE06 by +0.010 eV (+1.1%), and in DD-RSH-CAM by +0.031 eV (+3.5%).", "DD-RSH-CAM's share of exact exchange comes from the electronic permittivity in r²SCAN, and wasn't made self-consistent. Fitted to the screening in the random-phase approximation on r²SCAN's bands, its inverse range is 1.23 Å⁻¹.", "The search can still miss a lower structure. In 91 settled defects of a random sample, twelve further random starting structures at each charge that they held lowered the least energy at some Fermi level by over 0.1 eV in 11, in r²SCAN's first supercell. The median of those falls was 0.4 eV (17% of the gap), and the largest 1.9 eV. Counting unstable charges too, 27 of 424 states fell by over 0.1 eV. This record's values include no such further random structures.", "At a charge of 0, the stage with random starts replaced the search's earlier state, for a gain of under 0.5 eV. That earlier state didn't go on to any larger supercell or hybrid, where it could be the lower. ", "To scale any error here, 0.1 eV is 11% of this crystal's gap in HSE06. The tests and other runs of ours that the methods' notes cite mostly used earlier builds of the programs."], "on r²SCAN": ["Aligned by the mean electrostatic potential, HSE06's valence-band top lies 0.23 eV below r²SCAN's, and its conduction-band bottom 0.12 eV above r²SCAN's, whose gap is 0.57 eV with the supercell's settings. Unless it is said below, a deep level stays put while those edges move, so its depth changes by that edge's shift.", "With r²SCAN, VASP also relaxed the states that are stable or nearly so in a larger supercell, of 96 atoms whose images lie 13.5 Å apart, and corrected them likewise. That changed their energies by +0.20 eV at 0 and +0.13 eV at −1. In that cell they and the perfect crystal were last relaxed with four k-points in place of one, which by itself changed their energies by up to 0.12 eV. The results include those changes, while the structures and the relaxation that follows a capture are the first cell's. Any other charge takes the change of the nearest one that was repeated. Counting from the valence-band top, the first cell alone gave (0/−1) at 0.28 eV. A still larger cell might move the formation energy by up to as much again, either way.", "At a charge of 0, with one unpaired electron and 82% of the atoms' spin on one V, it has 4 Si at 2.45 Å, where Ge had 4 Si at 2.39 Å. At a charge of −1, with two unpaired electrons and 88% of the atoms' spin on one V, it has 4 Si at 2.44 Å, where Ge had 4 Si at 2.39 Å.", "These energies put the crystal 8 meV per atom above its competing phases of other formulas, which is within the functional's error, so it is taken as level with them, which narrows the chemical potentials' range or fixes them.", "At a charge of 0 the defect can capture an electron from the conduction-band bottom, which frees 0.71 eV. The atoms then move, by 1.1 amu^½ Å in mass-weighted distance, and give 0.06 eV to phonons, so the emission peaks at 0.65 eV. They relax too little within the cell for the phonons' energy to be told from noise, but by a classical estimate the band is 0.13 eV wide at half its height at 300 K. As it came, that energy is 34 meV, for a Huang–Rhys factor of 1.7, which is only for information. The two states' parabolas cross 1.8 eV up, which is the classical barrier to capture without light. Any error in HSE06's gap passes into these energies. This isn't the light of a transition within V's own d or f shells, which wasn't calculated. With so little relaxation the barrier can't be told from noise either. In our tests of an earlier version of this method in GaN, emission peaks were 0.15 to 0.9 eV too low, or 4 to 26% of its gap.", "Where V has a partly filled d or f shell, its levels are less sure, since r²SCAN misplaces such a shell.", "At a charge of +1, where it isn't stable, the last carriers may be the band's own, which only so small a cell holds near the defect.", "The chemical potentials rest on energies at 0 K in r²SCAN, by our DFT code, of the elements, the host and any competing phases, each relaxed within its symmetry and searched for lower magnetic states in small cells. Those phases were picked from lists of known and predicted crystals by earlier calculations and learned potentials' estimates, so one may have been missed. Unmeasured cells that seem to be only the host with a little of the guest weren't counted."], "on HSE06": ["Our DFT code then relaxed the perfect cell and six of the defect's structures in HSE06, on the same lattice. The perfect cell's atoms hardly moved. The valence-band top and the gap of 0.91 eV are HSE06's by our DFT code for the crystal's own cell, whose atoms were relaxed likewise, but on a k-mesh and with its symmetry kept. That narrowed the gap by 0.01 eV.", "At each structure's end our DFT code searched for a lower electronic state, with the net spin free. The atoms were held in that search, so it can miss a state that is lower only once they have moved. For the states that count it found none more than 0.03 eV lower.", "With r²SCAN, VASP also relaxed the states that are stable or nearly so in a larger supercell, of 96 atoms whose images lie 13.5 Å apart, and corrected them likewise. That changed their energies by +0.20 eV at 0 and +0.13 eV at −1. In that cell they and the perfect crystal were last relaxed with four k-points in place of one, which by itself changed their energies by up to 0.12 eV. HSE06 wasn't run in that cell, and its energies at those charges are given the same changes. Any other charge takes the change of the nearest one that was repeated.", "As the Fermi level rises through the gap, the defect's charge goes from 0 to −1. (0/−1) lies 0.10 eV above the valence-band top and 0.82 eV below the conduction-band bottom. No positive state was found to be stable in the gap (though the crossing (+1/0) lies only 0.22 eV inside the valence band).", "Counting from the valence-band top, the study from r²SCAN's energies, in HSE06's gap of 0.92 eV on r²SCAN's structure, has (0/−1) at 0.21 eV.", "At a charge of 0, with one unpaired electron and 75% of the atoms' spin on one V, it has 4 Si at 2.45 Å, where Ge had 4 Si at 2.39 Å. At a charge of −1, with two unpaired electrons and 95% of the atoms' spin on one V, it has 4 Si at 2.44 Å, where Ge had 4 Si at 2.39 Å.", "The defect's own relaxation in HSE06 gained 0.04 eV at +1, 0.00 eV at 0, 0.01 eV at −1 and 0.02 eV at −2.", "Where V has a partly filled d or f shell, its levels are less sure, since its starting structures and spins come from semilocal functionals, and a hybrid too can misplace such a shell.", "These further numbers aren't settled. Another state at a charge of 0 isn't counted, since a carrier has a wide orbital, which in so small a cell gains too much by exchange with itself. If it is counted, then by HSE06's own states, at +1, 0, −1 and −2, (0/−1) lies 0.13 eV above the valence-band top. The energy of so spread a hole depends on the cell. At its one k-point, the perfect crystal's highest filled level lies 0.26 eV below the valence-band top, and the hole gains up to 0.13 eV by exchange with itself."], "on DD-RSH-CAM": ["Our DFT code then relaxed the perfect cell and six of the defect's structures in DD-RSH-CAM, on the same lattice. The perfect cell's atoms hardly moved. The valence-band top and the gap of 0.86 eV are DD-RSH-CAM's by our DFT code for the crystal's own cell, whose atoms were relaxed likewise, but on a k-mesh and with its symmetry kept. That narrowed the gap by 0.03 eV. DD-RSH-CAM's share of exact exchange falls from 100% at short range to 8% at long range, which is the inverse of the crystal's electronic permittivity, and is half way between at 0.4 Å.", "A carrier is widely spread in the hybrid. In so small a cell such a hole's exchange with itself and the size correction tend to make its level too deep, and it may really be shallow. The levels beside a charge of +1 aren't settled.", "At each structure's end our DFT code searched for a lower electronic state, with the net spin free. The atoms were held in that search, so it can miss a state that is lower only once they have moved. For the states that count it found none more than 0.03 eV lower.", "With r²SCAN, VASP also relaxed the states that are stable or nearly so in a larger supercell, of 96 atoms whose images lie 13.5 Å apart, and corrected them likewise. That changed their energies by +0.20 eV at 0 and +0.13 eV at −1. In that cell they and the perfect crystal were last relaxed with four k-points in place of one, which by itself changed their energies by up to 0.12 eV. DD-RSH-CAM wasn't run in that cell, and its energies at those charges are given the same changes. Any other charge takes the change of the nearest one that was repeated.", "As the Fermi level rises through the gap, the defect's charge seems to go from +1 to −1. (+1/−1) isn't settled, and came out 0.01 eV above the valence-band top and 0.86 eV below the conduction-band bottom. It takes more than one electron at once, but there the charge 0 lies 0.00 eV higher, so near that a negative U isn't shown.", "Counting from the valence-band top, the study from r²SCAN's energies, in HSE06's gap of 0.9 eV, has (0/−1) at 0.21 eV. That puts (0/−1) 0.71 eV below HSE06's conduction-band bottom.", "At a charge of +1, with four unpaired electrons and 70% of the atoms' spin on one V, it has 4 Si at 2.50 to 2.57 Å, where Ge had 4 Si at 2.39 Å. At a charge of −1, with two unpaired electrons and 92% of the atoms' spin on one V, it has 4 Si at 2.46 Å, where Ge had 4 Si at 2.39 Å.", "The defect's own relaxation in DD-RSH-CAM gained 0.05 eV at +1, 0.02 eV at 0, 0.02 eV at −1 and 0.07 eV at −2. At a charge of +1 a carrier has a wide orbital, which in so small a cell gains up to 0.16 eV too much by exchange with itself, so it may be bound that much less.", "Where V has a partly filled d or f shell, its levels are less sure, since its starting structures and spins come from semilocal functionals, and a hybrid too can misplace such a shell.", "These further numbers aren't settled. Another state at a charge of 0 isn't counted, since a carrier has a wide orbital, which in so small a cell gains too much by exchange with itself. If it is counted, then by DD-RSH-CAM's own states, at +1, 0, −1 and −2, (0/−1) lies 0.20 eV above the valence-band top. The energy of so spread a hole depends on the cell. At its one k-point, the perfect crystal's highest filled level lies 0.25 eV below the valence-band top, and the hole gains up to 0.16 eV by exchange with itself."]}, "run_times": ["HSE06 single point, with a search for lower states, in our DFT code (48 atoms): 95 s on 8 vCPUs (AMD EPYC).", "HSE06 relaxation, with a search for lower states, in our DFT code, 7 runs (48 atoms): 81 to 1,099 s each on 8 vCPUs (AMD EPYC, Intel Xeon).", "HSE06 band edges of the host in our DFT code, 2 runs (4 atoms): 7 to 11 s each on 16 vCPUs (AMD EPYC, Intel Xeon).", "HSE06 relaxation of the host's own cell in our DFT code (4 atoms): 11 s on 8 vCPUs (Intel Xeon).", "DD-RSH-CAM single point, with a search for lower states, in our DFT code (48 atoms): 224 s on 8 vCPUs (Intel Xeon).", "DD-RSH-CAM relaxation, with a search for lower states, in our DFT code, 7 runs (48 atoms): 62 to 2,609 s each on 8 vCPUs (AMD EPYC, Intel Xeon).", "DD-RSH-CAM band edges of the host in our DFT code, 2 runs (4 atoms): 9 to 14 s each on 16 vCPUs (AMD EPYC, Intel Xeon).", "DD-RSH-CAM relaxation of the host's own cell in our DFT code (4 atoms): 11 s on 8 vCPUs (AMD EPYC).", "HSE06 single point of a reference in our DFT code, 2 runs (1 to 2 atoms): 14 to 18 s each on 8 vCPUs (AMD EPYC).", "r²SCAN single point, with a search for lower states, in our DFT code, 3 runs (48 atoms): 23 to 173 s each on 8 vCPUs (AMD EPYC, Intel Xeon).", "r²SCAN single point of a reference in our DFT code, 2 runs (1 to 2 atoms): 3 to 4 s each on 8 vCPUs (AMD EPYC)."]}